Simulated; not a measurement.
{"formula": "Ta5Nb2Mn", "space_group": "Pbam", "property": "orbital make-up of the electronic states", "method": {"name": "r²SCAN, with Löwdin's projections of the states", "program": "our DFT code", "known_error": "In our tests on 61 crystals, our DFT code and VASP agreed within 0.05 eV on a centre and 1 point on a share nine times in ten, but another choice of orbitals often changes a share by 10 to 60% of itself, and typically moves a centre by 0.1 eV, or by 0.3 for an early metal's d and 0.7 for a metal's p."}, "notes": ["Our DFT code projects the states on free atoms' orbitals, made orthogonal by Löwdin's method, and our own script averages over energy, so counts and shares are approximate.", "A shell's centre is the mean energy of the middle 80% of its filled states, over all its element's atoms, and its marks are the means around their 10% and 90% points. Its count includes its share of the bonds, so a formally empty shell has one too.", "Energies are from the Fermi level, and states are counted down to −12 eV, or −17 for Ta 5d and Nb 4d. A shell may have gaps between its marks, so its centre is a mean and needn't be a level. Weight in a distant band can pull a mark far out, and the centre too.", "Densities of states are of both spins, and are converged to about 5%, except beside narrow peaks and in dips. Those at the Fermi level are averaged over about 0.1 eV, so beside a steep edge they take in its tail.", "The rest of the states lies in shells that aren't named, such as most elements' outer s, or in no orbital, as between the atoms. Most metals' empty p shells aren't projected on, so their neighbours' counts and shares take in part of that weight.", "These states are calculated without spin–orbit coupling, which would split Ta 5d.", "The remaining notes are on the crystal's structure and ground state.", "r²SCAN can give a metal moments that are too large, or that the real one lacks, and can choose the wrong order."], "caution": "The crystal's structure or ground state is in some doubt; see the notes after the results.", "structure": {"cell": {"a": 6.502, "b": 13.031, "c": 3.304}, "sites": [["Ta", "2a", 0, 0, 0], ["Ta", "4g", 0.0058, 0.2508, 0], ["Ta", "4h", 0.2447, 0.6235, 0.5], ["Nb", "4h", 0.2531, 0.3758, 0.5], ["Mn", "2c", 0, 0.5, 0]], "relaxed_in": "r²SCAN", "starting_structure": "a calculated one from the Alexandria database"}, "values": {"filled_shells": {"Ta 5d": {"electrons_per_atom": 4.0, "centre_eV": -1.82, "lower_mark_eV": -3.8, "upper_mark_eV": -0.4}, "Nb 4d": {"electrons_per_atom": 4.3, "centre_eV": -1.87, "lower_mark_eV": -3.9, "upper_mark_eV": -0.4}, "Mn 3d": {"electrons_per_atom": 5.6, "centre_eV": -2.39, "lower_mark_eV": -3.6, "upper_mark_eV": -0.6}}, "states_at_the_fermi_level_per_eV_per_atom": 1.04, "mean_states_per_eV_per_atom_in_ranges_from_the_fermi_level": {"−1.5 to 0 eV": 1.36, "−0.3 to 0 eV": 1.22, "0 to 0.3 eV": 0.97, "0 to 1.5 eV": 0.69}, "shares_at_the_fermi_level_percent": {"Ta 5d": 52, "Nb 4d": 21, "Mn 3d": 12, "the rest": 14}, "states_at_the_fermi_level_per_eV_per_atom_of_its_element": {"Ta 5d": 0.87, "Nb 4d": 0.89, "Mn 3d": 1.02}}, "ground_state": {"method": "r²SCAN", "program": "our DFT code", "energy_above_hull_meV_per_atom": 69, "magnetic_order": "antiferromagnetic"}, "notes_on_the_results": {"notes": ["Within 1.5 eV of the Fermi level the density of states, per eV and atom and averaged over about 0.1 eV, is highest (1.54) at −1.40 eV. It stays above half of that from −2.08 to +0.38 eV, which reaches beyond those 1.5 eV. Within 1.5 eV of the Fermi level it is lowest (0.35) at +1.45 eV.", "The remaining notes are on the crystal's structure and ground state.", "In its magnetic order, a distortion shifts atoms by up to 0.02 Å, which is averaged out in the structure that is given."]}, "run_times": {"this_property": ["Our DFT code, r²SCAN single point with density of states (32 atoms, 99 k-points, 500-point k-mesh for the density of states, spin-polarised): 30 min on 16 vCPUs (Intel Xeon)."]}}